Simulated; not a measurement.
{"formula": "CaCuO2", "space_group": "Cmcm", "property": "phonon spectrum", "method": {"name": "harmonic phonons by finite displacements in r²SCAN", "program": "The DFT code for the forces and phonopy 4.13 for the dynamical matrices, with our own scripts for the force constants, their interpolation and the sums", "known_error": "In our tests of r²SCAN on magnetic insulators, mostly with a U, the highest optical frequency at Γ, without any longitudinal shift, was typically 1% from the measured one and at worst 35% (17 crystals), and the entropy, which lacks the spins' part, up to 22% too low (4). Those tests had phonopy's usual interpolation, and not this one, which hasn't been tested against measurement. It's least sure for the softest sound waves, which it can make too stiff or too soft, and so for the displacements, above all in layers, chains or molecules."}, "notes": ["The force constants are from frozen waves at 8 distinct wavevectors, on a superlattice that is at least 6 Å across.", "Its magnetic state has less symmetry than its space group, as has any distortion that comes with it, which can split modes, and where it makes two kinds of one named point, the softer is listed.", "The LO–TO splitting is from Born charges and ε∞ found by perturbation theory with PBEsol+U, on the crystal as relaxed in PBEsol+U, with a U of 7 eV on Cu, so the longitudinal modes and the highest frequency are less sure than the rest.", "The optical frequencies at Γ are without the shift of the longitudinal modes.", "On a superlattice under 10 Å across the displacements may be off by 5% or more, since it has few of the long waves on which they rest.", "The sums over the modes are given whether or not the crystal survives to each temperature, and leave out anharmonicity, thermal expansion and the spins' part.", "An instability between the calculated wavevectors could be missed, as could a weak one to a uniform strain.", "The Debye temperature is that of a Debye spectrum with the same mean frequency, and can lie far from the usual one, which rests on the sound waves.", "Wavevectors q are in the reciprocal axes of the conventional cell. After ≡ comes the shortest equivalent one.", "The remaining notes are on the crystal's structure and ground state.", "r²SCAN can choose the wrong magnetic order, or give one to a crystal that really has none."], "caution": "The crystal's structure or ground state is in some doubt; see the notes after the results.", "values": {"has_imaginary_modes": false, "highest_frequency_cm-1": 662, "optical_frequencies_at_gamma_cm-1": [97, 139, 161, 168, 169, 173, 209, 215, 244, 258, 261, 281, 289, 290, 315, 518, 520, 568, 598, 599, 642], "highest_longitudinal_frequency_at_gamma_cm-1": 660, "frequencies_at_zone_boundary_cm-1": {"q = (1, 0, 0) ≡ (0, 1, 0)": [36, 63, 91, 110, 148, 154, 174, 181, 188, 189, 192, 208, 244, 287, 289, 298, 298, 310, 522, 543, 599, 632, 642, 658], "q = (0, 0, 1/2)": [91, 91, 144, 144, 188, 191, 191, 193, 193, 193, 243, 244, 253, 253, 328, 328, 345, 349, 486, 486, 538, 538, 577, 581], "q = (1/2, 1/2, 0)": [93, 100, 106, 132, 146, 148, 202, 214, 220, 250, 288, 294, 310, 311, 316, 317, 365, 371, 490, 518, 547, 571, 595, 637], "q = (1, 0, 1/2) ≡ (0, 1, 1/2)": [94, 94, 131, 132, 161, 165, 196, 196, 209, 209, 236, 237, 288, 290, 323, 324, 346, 349, 444, 444, 563, 567, 580, 581], "q = (1/2, 1/2, 1/2)": [115, 115, 175, 178, 178, 179, 225, 226, 249, 250, 263, 264, 284, 285, 319, 321, 349, 351, 443, 443, 538, 539, 562, 567]}, "dispersion_cm-1": {"(ζ, 0, 0)": {"ζ = 0": [0, 0, 0, 97, 149, 161, 168, 169, 209, 211, 215, 244, 258, 261, 281, 290, 315, 423, 518, 520, 568, 598, 599, 642], "ζ = 1/4*": [61, 61, 97, 122, 159, 163, 200, 207, 214, 247, 258, 261, 276, 287, 288, 293, 318, 414, 506, 522, 551, 585, 595, 638], "ζ = 1/2*": [97, 100, 102, 132, 146, 148, 202, 215, 219, 250, 292, 294, 302, 311, 316, 326, 356, 377, 490, 518, 547, 571, 595, 637], "ζ = 3/4*": [91, 97, 109, 124, 137, 173, 196, 206, 218, 225, 254, 256, 263, 287, 302, 313, 330, 338, 505, 530, 589, 595, 595, 638], "ζ = 1": [36, 63, 91, 110, 148, 154, 174, 181, 188, 189, 192, 208, 244, 287, 289, 298, 298, 310, 522, 543, 599, 632, 642, 658]}, "(0, ζ, 0)": {"ζ = 0": [0, 0, 0, 97, 139, 161, 168, 169, 173, 209, 215, 244, 261, 281, 285, 289, 290, 315, 518, 563, 598, 599, 642, 660], "ζ = 1/4*": [11, 26, 43, 92, 144, 157, 160, 175, 177, 208, 214, 244, 256, 276, 283, 289, 298, 315, 518, 558, 599, 605, 642, 660], "ζ = 1/2*": [21, 52, 80, 85, 142, 156, 157, 177, 184, 203, 212, 236, 244, 277, 287, 289, 303, 314, 520, 551, 599, 617, 642, 660], "ζ = 3/4*": [31, 69, 75, 124, 124, 155, 168, 180, 188, 197, 207, 210, 244, 283, 289, 292, 302, 312, 521, 545, 599, 628, 642, 658], "ζ = 1": [36, 63, 91, 110, 148, 154, 174, 181, 188, 189, 192, 208, 244, 287, 289, 298, 298, 310, 522, 543, 599, 632, 642, 658]}, "(0, 0, ζ)": {"ζ = 0": [0, 0, 0, 97, 139, 161, 168, 173, 192, 209, 215, 244, 258, 261, 289, 290, 315, 323, 518, 520, 568, 598, 642, 649], "ζ = 1/8*": [27, 54, 87, 102, 145, 156, 170, 172, 193, 212, 222, 240, 257, 269, 283, 291, 320, 323, 514, 521, 551, 586, 638, 644], "ζ = 1/4*": [49, 106, 113, 141, 158, 163, 170, 176, 198, 216, 231, 237, 244, 270, 294, 300, 325, 332, 507, 517, 528, 566, 619, 623], "ζ = 3/8*": [68, 117, 129, 152, 157, 179, 185, 191, 207, 218, 233, 234, 252, 255, 315, 321, 333, 344, 493, 498, 532, 548, 591, 594], "ζ = 1/2": [91, 91, 144, 144, 188, 191, 191, 193, 193, 193, 243, 244, 253, 253, 328, 328, 345, 349, 486, 486, 538, 538, 577, 581]}}, "density_of_states": {"bin_width_cm-1": 40, "percent_of_modes": [0, 1, 8, 8, 12, 12, 13, 12, 8, 1, 0, 4, 4, 6, 7, 4, 1]}, "mean_frequency_cm-1": 305, "mean_frequency_by_element_cm-1": {"Ca": 217, "Cu": 230, "O": 386}, "debye_temperature_of_the_mean_frequency_K": 585, "widest_gap_cm-1": 16, "branch_groups": [{"branches": 18, "range_cm-1": [0, 423], "kinetic_energy_percent": {"O": 37, "Ca": 33, "Cu": 30}}, {"branches": 6, "range_cm-1": [439, 662], "kinetic_energy_percent": {"O": 89, "Cu": 10}}], "zero_point_energy_meV_per_atom": 56.7, "vibrational_free_energy_meV_per_atom": {"50 K": 57, "100 K": 55, "200 K": 45, "298 K": 27, "600 K": -66, "1000 K": -247}, "vibrational_entropy_J_per_K_mol_atoms": {"50 K": 1.0, "100 K": 4.9, "200 K": 13.9, "298 K": 21.4, "600 K": 37.0, "1000 K": 49.3}, "isochoric_heat_capacity_J_per_K_mol_atoms": {"50 K": 2.7, "100 K": 9.0, "200 K": 16.9, "298 K": 20.4, "600 K": 23.6, "1000 K": 24.4}, "isochoric_specific_heat_at_298_K_J_per_g_K": 0.603, "mean_on_site_force_constant_N_per_m": {"Ca": 123, "Cu": 268, "O": 164}, "rms_displacement_along_one_axis_at_298_K_Å": {"Ca": 0.08, "Cu": 0.076, "O": 0.088}, "rms_displacement_along_one_axis_at_0_K_Å": {"Ca": 0.047, "Cu": 0.04, "O": 0.059}, "rms_displacement_by_axis_at_298_K_Å": {"Ca": {"a": 0.083, "b": 0.07, "c": 0.085}, "Cu": {"a": 0.1, "b": 0.062, "c": 0.058}, "O": {"a": 0.111, "b": 0.07, "c": 0.078}}}, "measured": ["Measured on CaCuO2 (infinite-layer, P4/mmm): highest zone-centre phonon 573 cm⁻¹ (film, 300 K, infrared reflectivity)."], "structure": {"cell": {"a": 3.304, "b": 15.786, "c": 3.823}, "sites": [["Ca", "4c", 0, 0.1718, 0.25], ["Cu", "4c", 0, 0.4374, 0.25], ["O", "4c", 0, 0.3168, 0.25], ["O", "4c", 0, 0.5591, 0.25]], "relaxed_in": "r²SCAN", "starting_structure": "a calculated one from the Alexandria database"}, "ground_state": {"method": "r²SCAN", "program": "dft", "energy_above_hull_meV_per_atom": 19, "magnetic_order": "antiferromagnetic"}, "notes_on_the_results": {"notes": ["For the interpolation, each force constant, apart from the dipoles' part, which is summed by Ewald's method, is shared among its pair's periodic images, with weights that fall as the seventh power of their distance, and the shares are then adjusted to meet Born and Huang's conditions of rotational invariance and zero stress. That leaves the modes at the superlattice's own wavevectors as they were calculated.", "The zone's boundary is listed only where a wave doubles the cell. The softest mode there has 35% of its kinetic energy on Cu, 34% on O and 31% on Ca, and moves the atoms mostly along a. O moves furthest.", "The forces are those of its calculated antiferromagnetic order at 0 K.", "The dispersion's lines are in the reciprocal axes of the conventional cell, and run from Γ up to the wave that doubles the primitive cell. A point with * is interpolated, which is least sure for the lowest branches, and can make a real mode imaginary, or an imaginary one real. At ζ = 0 the longitudinal modes have their shift for that direction. On a superlattice under 10 Å across, a low mode with * can be off by half or more, as one was in our test of HfVGe. The moments make some equivalent directions unlike. Each line is only one of those, and its indices don't say which.", "The remaining notes are on the crystal's structure and ground state.", "Another structure of this formula, one from the Materials Project in space group P4/mmm, lies 11 meV per atom below the crystal.", "Without a U, the gap in r²SCAN of a compound with moments on an open d shell can be several times too narrow."]}, "run_times": {"this_property": ["r²SCAN single point, 109 runs (spin-polarised): from 9 s (16 atoms, 128 k-points) to 1.8 min (32 atoms, 64 k-points) on 16 vCPUs, summing to 62 min.", "PBEsol+U single point, 4 runs (16 atoms, spin-polarised): from 8 s (32 k-points, light settings) to 16 s (60 k-points) on 4 vCPUs (AMD EPYC), summing to 48 s.", "PBEsol+U single point (16 atoms, 216 k-points, spin-polarised): 18 s on 16 vCPUs (AMD EPYC).", "PBEsol+U search for the lowest filling of the orbitals, 2 runs (16 atoms, spin-polarised, light settings): 6 s (18 k-points) and 9 s (12 k-points) on 4 vCPUs (AMD EPYC).", "PBEsol+U relaxation (16 atoms, 60 k-points, spin-polarised, 5 steps): 15 s on 16 vCPUs (AMD EPYC).", "PBEsol+U single point with band energies, 3 runs (16 atoms, 216 k-points, spin-polarised): from 18 s (bands at 15 k-points) to 39 s (bands at 172 k-points) on 16 vCPUs (AMD EPYC), summing to 78 s.", "PBEsol+U DFPT permittivity and Born charges with their ground state (16 atoms, 90 k-points, 480-point k-mesh for the field's response in a reduced basis, spin-polarised): 6.0 min on 32 vCPUs (AMD EPYC).", "phonopy, phonon spectrum and thermal properties from given force constants (8 atoms): 3 s on 4 vCPUs (AMD EPYC).", "phonopy, phonon spectrum and thermal properties from given force constants (8 atoms): 30 s on 1 vCPU (Intel Xeon).", "phonopy, phonon density of states from given force constants (8 atoms): 13 s on 1 vCPU (Intel Xeon).", "phonopy, phonon dispersion from given force constants (8 atoms): 1 s on 1 vCPU (Intel Xeon).", "Together these used 20 vCPU-hours."]}}